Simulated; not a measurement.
{"formula": "TiMoN", "space_group": "P4/nmm", "property": "orbital make-up of the electronic states", "method": {"name": "r²SCAN, with Löwdin's projections of the states", "program": "our DFT code", "known_error": "In our tests on 61 crystals, our DFT code and VASP agreed within 0.05 eV on a centre and 1 point on a share nine times in ten, but another choice of orbitals often changes a share by 10 to 60% of itself, and typically moves a centre by 0.1 eV, or by 0.3 for an early metal's d and 0.7 for a metal's p."}, "notes": ["Our DFT code projects the states on free atoms' orbitals, made orthogonal by Löwdin's method, and our own script averages over energy, so counts and shares are approximate.", "A shell's centre is the mean energy of the middle 80% of its filled states, over all its element's atoms, and its marks are the means around their 10% and 90% points. Its count includes its share of the bonds, so a formally empty shell has one too.", "What a shell has below the lowest energy that is counted, as in the 2s bands of N, O and F, is left out, so its count can be short.", "Energies are from the Fermi level, and states are counted down to −12 eV. A shell may have gaps between its marks, so its centre is a mean and needn't be a level. Weight in a distant band can pull a mark far out, and the centre too.", "Densities of states are of both spins, and are converged to about 5%, except beside narrow peaks and in dips. Those at the Fermi level are averaged over about 0.1 eV, so beside a steep edge they take in its tail.", "The rest of the states lies in shells that aren't named, such as most elements' outer s, or in no orbital, as between the atoms. Most metals' empty p shells aren't projected on, so their neighbours' counts and shares take in part of that weight."], "values": {"filled_shells": {"Ti 3d": {"electrons_per_atom": 2.5, "centre_eV": -3.3, "lower_mark_eV": -6.2, "upper_mark_eV": -0.4}, "Mo 4d": {"electrons_per_atom": 5.1, "centre_eV": -2.47, "lower_mark_eV": -4.9, "upper_mark_eV": -0.5}, "N 2p": {"electrons_per_atom": 4.2, "centre_eV": -5.31, "lower_mark_eV": -6.8, "upper_mark_eV": -3.1}}, "states_at_the_fermi_level_per_eV_per_atom": 0.52, "mean_states_per_eV_per_atom_in_ranges_from_the_fermi_level": {"−1.5 to 0 eV": 0.61, "−0.3 to 0 eV": 0.71, "0 to 0.3 eV": 0.44, "0 to 1.5 eV": 0.48}, "shares_at_the_fermi_level_percent": {"Mo 4d": 50, "Ti 3d": 36, "N 2p": 10, "the rest": 5}, "states_at_the_fermi_level_per_eV_per_atom_of_its_element": {"Ti 3d": 0.56, "Mo 4d": 0.78, "N 2p": 0.15}}, "structure": {"origin_choice": 2, "cell": {"a": 3.053, "c": 7.589}, "sites": [["Ti", "2c", 0.25, 0.25, 0.1416], ["Mo", "2c", 0.25, 0.25, 0.5929], ["N", "2c", 0.25, 0.25, 0.8705]], "relaxed_in": "r²SCAN", "starting_structure": "a calculated one from the Alexandria database"}, "ground_state": {"method": "r²SCAN", "program": "our DFT code", "energy_above_hull_meV_per_atom": 116, "magnetic_order": "none"}, "notes_on_the_results": {"notes": ["Within 1.5 eV of the Fermi level the density of states, per eV and atom and averaged over about 0.1 eV, is highest (0.82) at −1.35 eV. It stays above half of that from −2.53 to −0.83 eV, which reaches beyond those 1.5 eV. Within 1.5 eV of the Fermi level it is lowest (0.33) at −0.75 eV."]}, "run_times": {"this_property": ["Our DFT code, r²SCAN single point with density of states (6 atoms, 720 k-points, 3,969-point k-mesh for the density of states): 23 s on 4 vCPUs (AMD EPYC)."]}}